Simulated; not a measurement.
{"formula": "La4O4S3", "space_group": "Amm2", "property": "spontaneous polarisation and its reversal", "method": {"name": "r²SCAN, by the Berry phase along a path from a relaxed non-polar structure, at 0 K", "program": "The DFT code, with our own scripts for that structure, the path, the branch and the barrier", "known_error": "In our tests on 22 ferroelectric phases, the polarisation at 0 K was typically 28% from the one measured at finite temperature and usually too high, by half or more in all five with barriers under 5 meV per atom. At worst it was 6.6 times the measured one in SrBi₂Ta₂O₉ and 3.5 times in Sn₂P₂S₆, or 1.9 and 2.3 times other published values, which we took up only after seeing those misses. No measurement tests the barrier or the field."}, "notes": ["The polarisation is the change from the reference, a non-polar structure halfway to the reversed crystal, on the one branch that the Berry phase follows over 6 points of a path from there to the crystal, which are interpolated and not relaxed. It is the charge that this route carries, and one that moves other atoms, or turns whole molecules, can give another size or the opposite sign.", "The reference was relaxed with its symmetry held, and is given with its own axes, origin and order of sites.", "The reference is the top of the path. Another route could be easier.", "The ideal field comes from the path's steepest slope of the energy against the polarisation, with the whole crystal turning over at once. Real crystals switch at far lower fields, by moving the walls between domains, if they don't break down first.", "References were sought only in the crystal's primitive cell. An antipolar order that needs a larger cell wasn't tried, and could lie far lower, even below the crystal.", "The remaining notes are on the crystal's structure and ground state.", "The gap in r²SCAN is typically 20 to 30% too narrow, by our tests."], "caution": "Some of these results are doubtful; see the notes after them.", "structure": {"cell": {"a": 8.478, "b": 4.038, "c": 12.91}, "sites": [["La", "2a", 0, 0, 0], ["La", "2b", 0.5, 0, 0.0188], ["La", "4c", 0.2349, 0, 0.6938], ["O", "2a", 0, 0, 0.5921], ["O", "2b", 0.5, 0, 0.6209], ["O", "4c", 0.2435, 0, 0.0922], ["S", "2a", 0, 0, 0.3158], ["S", "4c", 0.3732, 0, 0.3573]], "relaxed_in": "r²SCAN", "starting_structure": "a calculated one, made by putting other elements into a structure from the Materials Project or the Crystallography Open Database and relaxing it with the learned potential PET-OMat"}, "values": {"spontaneous_polarisation_μC_per_cm2": 6.2, "switching_barrier_upper_bound_meV_per_atom": 25.9, "polar_well_depth_upper_bound_meV_per_atom": 25.9, "ideal_switching_field_upper_bound_MV_per_cm": 53.4, "its_components_along_the_axes_μC_per_cm2": {"c": 6.2}, "quanta_between_branches_μC_per_cm2": {"c": 93.6}, "shifts_along_the_polarisation_Å": {"La1": -0.02, "La2": 0.09, "La3": 0.02, "O1": -0.03, "O2": 0.08, "O3": -0.02, "S1": -0.14, "S2": -0.05}, "reference_band_gap_eV": 1.95, "reference_energy_above_the_crystal_meV_per_atom": 25.9, "reference_structure": {"space_group": "C2/m", "cell": {"a": 12.985, "b": 4.058, "c": 8.327, "beta": 92.9}, "sites": [["La", "4i", 0.3377, 0, 0.873], ["La", "4i", 0.3481, 0, 0.3898], ["O", "4i", 0.2454, 0, 0.6198], ["O", "4i", 0.2657, 0, 0.1305], ["S", "2a", 0, 0, 0], ["S", "4i", 0.023, 0, 0.3023]]}}, "ground_state": {"method": "r²SCAN", "program": "dft", "energy_above_hull_meV_per_atom": 1, "magnetic_order": "none"}, "notes_on_the_results": {"notes": ["The shifts of the crystal's sites run from the reference to the crystal, and are measured from the mean of the O atoms. The largest shift in any direction is 0.63 Å, of S.", "The path has a gap at every point that was calculated.", "The search went on to far references, which take a large shear, or a shift of over 1.2 Å for some atom or 0.56 Å as a root mean square. Their paths' values are printed only for comparison, since a real crystal may well not switch by so long a route.", "A far one, in space group P-1, lies 339 meV per atom above the crystal. Its unrelaxed path's barrier is 524 meV per atom, and it carries 6.2 μC/cm².", "A far one, in space group Pmmm, lies 964 meV per atom above the crystal. It gives no polarisation, since it has no gap, or one under 0.15 eV, in r²SCAN (whose gaps are usually too narrow)."]}, "run_times": {"this_property": ["r²SCAN relaxation, 2 runs (11 atoms, 48 k-points): 16 s (7 steps) and 31 s (10 steps) on 4 vCPUs (AMD EPYC).", "r²SCAN relaxation, 4 runs (11 atoms): from 7 s (48 k-points, 2 steps) to 28 s (360 k-points, 5 steps) on 16 vCPUs (AMD EPYC), summing to 70 s.", "r²SCAN single point (11 atoms, 200 k-points): 22 s on 4 vCPUs (AMD EPYC).", "r²SCAN single point (11 atoms, 180 k-points): 11 s on 16 vCPUs (AMD EPYC).", "r²SCAN single point with band energies, 2 runs (11 atoms, 48 k-points): 12 s (bands at 141 k-points) and 14 s (bands at 93 k-points) on 16 vCPUs (AMD EPYC).", "r²SCAN single point with band energies, 3 runs (11 atoms, 48 k-points): from 14 s (bands at 15 k-points) to 15 s (bands at 30 k-points) on 4 vCPUs (AMD EPYC), summing to 44 s.", "r²SCAN single point with Berry-phase polarisation, 15 runs (11 atoms, 256 k-points): 21 to 57 s each on 16 vCPUs, summing to 10 min.", "r²SCAN single point with Berry-phase polarisation (11 atoms, 256 k-points): 64 s on 4 vCPUs (AMD EPYC).", "The learned potential PET-OMat, screening of polarisation-switching paths (11 atoms, 2 paths): 22 s on 4 vCPUs (Intel Xeon).", "Together these used 3.4 vCPU-hours."]}}